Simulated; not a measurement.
{"formula": "KBaMnCl5", "space_group": "C2/c", "property": "magnetic ground state among collinear orders", "method": {"name": "r²SCAN+U+rVV10 (U = 1.7 eV on Mn)", "program": "dft", "known_error": "On oxides and halides with a U in our tests, it told rightly whether a magnet has a net moment or is an antiferromagnet in 158 of 184, missed measured ordered moments by 0.3 μB on average, and gave an order to 10 of 11 that really have none. Its competing phases and elements may have used any of our builds. Put on one zero, their energies agreed within 0.13 meV per atom in nine of ten, but about one magnetic run in fifty ended in another state."}, "notes": ["The moments are spins alone, and a site's is that within a sphere whose radius is about 0.4 of its atom's shortest bond.", "A label such as Cl2 counts that element's sites, in the structure's order.", "In our tests on five chlorides and bromides, the gap in r²SCAN with a U was up to 1.5 eV too narrow."], "caution": "Some of these results are doubtful; see the notes after them.", "structure": {"cell": {"a": 9.026, "b": 12.556, "c": 10.041, "beta": 108.9}, "sites": [["K", "4e", 0, 0.3641, 0.25], ["Ba", "4a", 0, 0, 0], ["Mn", "4e", 0, 0.6827, 0.25], ["Cl", "4e", 0, 0.123, 0.25], ["Cl", "8f", 0.1493, 0.2021, 0.6566], ["Cl", "8f", 0.1513, 0.43, 0.9353]], "relaxed_in": "r²SCAN+U+rVV10 (U = 1.7 eV on Mn)", "starting_structure": "a calculated one from the Alexandria database"}, "values": {"magnetic_order": "ferromagnetic", "kind_of_order_is_decided_in_this_method": false, "net_moment_μB_per_formula_unit": 5.0, "magnetisation_T": 0.22, "site_moments_μB": {"Mn": 4.34, "Cl2": 0.03, "Cl3": 0.03}, "list_of_orders": [{"order": "spins opposed in none of the Mn–Mn pairs at 5.81 Å and all at 6.80 Å", "energy_meV_per_magnetic_atom": -0.2}, {"order": "spins opposed in half of the Mn–Mn pairs at 5.81 Å and none at 6.80 Å", "energy_meV_per_magnetic_atom": -0.1}, {"order": "spins opposed in half of the Mn–Mn pairs at 5.81 Å and half at 6.80 Å", "energy_meV_per_magnetic_atom": -0.1}, {"order": "spins opposed in all of the Mn–Mn pairs at 5.81 Å and none at 6.80 Å", "energy_meV_per_magnetic_atom": -0.1}, {"order": "parallel spins", "energy_meV_per_magnetic_atom": 0}]}, "ground_state": {"method": "r²SCAN+U+rVV10", "program": "dft", "energy_above_hull_meV_per_atom": 131}, "notes_on_the_results": {"notes": ["By their coarse meshes of k-points, the list's energies can be several meV off.", "The lowest orders that were compared lie within 1 meV per magnetic atom of each other, so in this method the crystal would order only below about 10 K, if at all, unless other pairs of spins couple more strongly.", "The magnetic order is undecided, since the lowest states are too close to rank with confidence. One of them has opposed spins and no net moment, and the values are for another.", "No state is clearly lower than this one, of those found from nine collinear starts. The list's distances and energies, per Mn, are from rougher runs with fewer k-points, on the structure relaxed from parallel spins. With the two compared states relaxed and with the full k-points, the lowest of them lies 0.1 meV per Mn below this state, which is too little to count. The gap depends on the order: in r²SCAN+U+rVV10 and on the same k-points, another state, with opposed spins and no net moment, has a gap that is 0.22 eV wider. The list leaves out further states, from −0.1 up."]}}